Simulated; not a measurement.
{"formula": "BaIr2GaP", "space_group": "I4mm", "property": "relaxed structure and formation energy", "method": {"name": "r²SCAN", "program": "our DFT code", "known_error": "On compounds other than oxides and halides in our tests, it missed measured formation enthalpies by 0.06 eV per atom and volumes by 1.6% on average. Its competing phases and elements may have used one too. Put on one zero, their energies agreed within 0.13 meV per atom in nine of ten, but about one magnetic run in fifty ended in another state."}, "notes": ["A learned potential took the relaxation's first steps, and DFT finished it. No distortion of lower symmetry was looked for, except any that an order of spins or orbitals brings, so the crystal may be unstable against one.", "The values with spin–orbit coupling rest on a further run, with no atom moved. All the others leave it out. In our tests on six compounds, our DFT code and VASP differed by 0.01 eV per atom on average in the coupling's effect on the formation energy.", "The hull is built from a list of measured and predicted phases of these elements, in the same method. Most of those were relaxed by a learned potential and then loosely by DFT, which in a few left the potential's cell as it was.", "In our tests the cohesive energies of 22 transition metals missed by 0.4 eV per atom on average, and a compound carries its elements' errors in proportion.", "The states at the Fermi level are averaged over about 0.1 eV.", "Our list of phases has no other structure of this formula, so none was compared."], "values": {"formation_energy_eV_per_atom": -0.864, "energy_above_hull_meV_per_atom": 0, "cohesive_energy_eV_per_atom": 5.37, "band_gap_eV": 0.0, "states_at_fermi_level_per_eV_per_atom": 0.2, "unenhanced_sommerfeld_coefficient_mJ_per_K2_per_mol_of_atoms": 0.46, "density_g_per_cm3": 9.97, "volume_Å3_per_atom": 20.74, "magnetic_order": "none", "formation_energy_with_spin_orbit_eV_per_atom": -0.84, "band_gap_with_spin_orbit_eV": 0.0, "states_at_fermi_level_with_spin_orbit_per_eV_per_atom": 0.21, "dimensions_of_bonding": 3, "is_polar": true, "nearest_neighbours_Å": {"Ir–P": 2.31, "Ir–Ga": 2.49, "Ba–P": 3.41}, "neighbours": {"Ba": "4 P at 3.41 Å [BaP₄, all to one side, with angles of 74 and 117°]", "Ir": "2 P at 2.31 Å, 2 Ga at 2.49 Å and 4 Ir at 2.90 Å", "Ga": "4 Ir at 2.49 Å", "P": "4 Ir at 2.31 Å and 4 Ba at 3.41 Å [PIr₄Ba₄ square antiprism]"}, "shortest_distances_of_other_pairs_Å": {"Ba–Ga": 3.46, "Ba–Ir": 3.52}, "lowest_mixture_of_other_formulas": [{"formula": "BaIrP", "space_group": "Cmce", "share_of_atoms": 0.6, "formation_energy_eV_per_atom": -1.109, "structure_is_by_analogy": true}, {"formula": "IrGa", "space_group": "C2/m", "share_of_atoms": 0.4, "formation_energy_eV_per_atom": -0.441, "structure_is_by_analogy": true}], "energy_above_that_mixture_meV_per_atom": -22}, "structure": {"cell": {"a": 4.1, "c": 12.338}, "sites": [["Ba", "2a", 0, 0, 0], ["Ir", "4b", 0, 0.5, 0.232], ["Ga", "2a", 0, 0, 0.3464], ["P", "2a", 0, 0, 0.6453]], "relaxed_in": "r²SCAN", "before_relaxation": {"source": "a calculated one from the Open Quantum Materials Database", "space_group": "I4mm", "cell": {"a": 4.126, "c": 12.279}, "sites": [["Ba", "2a", 0, 0, 0], ["Ir", "4b", 0, 0.5, 0.2325], ["Ga", "2a", 0, 0, 0.3497], ["P", "2a", 0, 0, 0.6438]]}}, "notes_on_the_results": {"notes": ["Through its 4 P, Ba shares edges with 4 Ba, and corners with 4 Ba (Ba–P–Ba 117°). That count leaves out Ir and Ga.", "The strongest bonds, judged by their lengths, form a three-dimensional network only if contacts that aren't among the listed neighbours are counted too, of which the shortest is Ba–Ga at 3.46 Å.", "The formation energy is relative to bcc Ba, fcc Ir, α-Ga and black P (measured enthalpies usually start from red P or else from white P, which lies higher).", "The IrGa in the mixture lies 11 meV per atom below a measured form, which is in space group Pm-3m (COD 1523837).", "No lower state came from starting with parallel spins.", "Its electrons could fill whole bands, but these overlap the next by at least 1.37 eV."]}, "run_times": {"relaxation_and_ground_state": ["The learned potential PET-MAD, first guess at the structure, which DFT may not use (5 atoms): 11 s on 4 vCPUs (AMD EPYC).", "Our DFT code, r²SCAN single point, 5 runs (5 atoms): from 5 s (288 k-points, light settings) to 12 s (864 k-points) on 4 vCPUs (AMD EPYC), summing to 43 s.", "Our DFT code, r²SCAN relaxation (5 atoms, 400 k-points, 5 steps): 12 s on 4 vCPUs (AMD EPYC).", "Our DFT code, r²SCAN single point with band energies (5 atoms, 400 k-points, bands at 187 k-points): 28 s on 4 vCPUs (AMD EPYC).", "Our DFT code, r²SCAN single point with density of states (5 atoms, 243 k-points, 1,944-point k-mesh for the density of states): 15 s on 4 vCPUs (AMD EPYC).", "Our DFT code, r²SCAN+SOC single point with density of states (5 atoms, 243 k-points, 1,944-point k-mesh for the density of states): 20 s on 16 vCPUs (AMD EPYC).", "Together these used 13 vCPU-minutes."]}}